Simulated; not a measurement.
{"material": "amorphous Zn₆₃Ga₂₀In₁₇ oxide", "family": "amorphous oxide semiconductors", "design": {"base": "Zn", "second": "Ga", "second_percent": 20, "third": "In", "third_percent": 17, "fourth": null, "fourth_percent": 0}, "nominal_atomic_percent": {"Ga": 9.15, "In": 7.78, "O": 54.23, "Zn": 28.83}, "method": "One cell of this glass, which learned potentials quenched from the melt and DFT then relaxed. One cell's values scatter about the glass's. Springs kept the hot anions from pairing. So fast a quench leaves more disorder than a real glass has, and the composition may really crystallise or unmix. VASP then calculated the cells in r²SCAN+rVV10 at one k-point, without spin. A cell counts as relaxed if no force is over 0.15 eV/Å. A learned potential proposes how the ions follow a strain or a field, and directions in which it slides are pinned. That can leave one cell's modulus a fifth too high. The moduli are Voigt's averages, an upper bound. Neighbours are counted within 1.32 times the cation's usual distance to its three nearest anions, and their means are over the cations. The mean bond length averages each kind of bond's median. The formation energy is from the elements' crystals and molecules, whose runs had their own cutoff and k-meshes, with no correction. The electrons' responses are plain r²SCAN's. ε∞ is from our DFT code, by perturbation theory on a 3×3×3 mesh, with the cells as VASP had relaxed them. The ions' part of κ is VASP's, with Born charges from a finite field at one k-point. The spectrum is VASP's, of independent electrons on a 3×3×3 mesh, with the empty bands raised by HSE06's shift. Tauc's line is fitted where α is 30,000 to 200,000 per cm, and no gap is given where it ends well below the cells' lowest transitions. The index is at 633 nm, from our DFT code's ε∞, with that spectrum's dispersion.", "check_against_measurements": {"summary": "Against measurements on dense films and bulk glasses of oxides and oxynitrides, this method's mean error, and its root-mean-square error in a change, were: density 1% low and 5% (45 cases); Young's modulus 18% low and 21% (29 cases); index 1% high and 3% (34 cases); dielectric constant κ 3% low and 37% (76 cases); Tauc gap 13% low and 23% (31 cases, and 1 with no value). Over amorphous materials of all sorts, they were 1% high and 2% for 50 bond lengths, and 1% high and 13% for 53 coordination numbers. No formation energy or thermal conductivity was compared. Those cases had ε∞ from VASP's finite field at one k-point, so the index and κ with our DFT code's ε∞ haven't been compared with measurements.", "properties": {"density": {"bar": "met", "least_change_taken_as_resolved": "12%"}, "Young's modulus": {"bar": "missed, with an error in a change of 21% (23% among films), against a bar of 11% and 64% for predicting no change", "least_change_taken_as_resolved": "26%"}, "refractive index": {"bar": "missed, with an error in a change of 4.1% among films, against a bar of 3.5% and 19% for predicting no change", "least_change_taken_as_resolved": "7%"}, "dielectric constant κ": {"bar": "missed, with an error in a change of 37% (45% among films), against a bar of 15% and 90% for predicting no change", "least_change_taken_as_resolved": "57%"}, "mean bond length": {"bar": "missed, with an error in a change of 2.7% among films, against a bar of 2% and 22% for predicting no change", "least_change_taken_as_resolved": "4%"}, "mean coordination number": {"bar": "missed, with an error in a change of 13% (15% among films), against a bar of 10% and 69% for predicting no change", "least_change_taken_as_resolved": "17%"}}}, "atoms_in_the_cell": {"Ga": 9, "In": 7, "O": 53, "Zn": 29}, "density_g_per_cm3": 5.696, "youngs_modulus_gpa": 95.036, "mean_coordination": 4.333, "mean_bond_length_angstrom": 1.996, "formation_energy_ev_per_atom": -1.678, "static_dielectric_constant": 12.933, "refractive_index": 2.102, "bulk_modulus_gpa": 112.029, "shear_modulus_gpa": 34.975, "electronic_dielectric_constant": 4.159, "hse06_gap_between_levels_at_gamma_ev": 2.495, "failures": [], "structure_from_the_learned_potential": {"cubic_cell_side_angstrom": 10.698, "positions_angstrom": {"Ga": [[2.756, 5.291, 5.606], [9.914, 6.023, 8.556], [0.606, 10.323, 1.96], [4.19, 7.16, 10.585], [9.877, 1.838, 7.468], [7.251, 2.028, 5.568], [0.718, 2.873, 1.881], [0.752, 1.587, 4.71], [6.661, 7.144, 2.603]], "In": [[3.747, 2.565, 4.843], [9.554, 5.355, 0.997], [7.534, 7.395, 5.72], [7.238, 7.587, 10.373], [10.009, 4.362, 5.24], [9.808, 9.09, 8.286], [9.567, 7.84, 3.019]], "O": [[6.113, 3.422, 8.704], [7.252, 1.037, 2.28], [2.123, 9.342, 1.507], [10.453, 0.094, 7.116], [8.164, 4.674, 10.148], [2.539, 6.942, 9.639], [6.698, 5.614, 6.581], [2.423, 1.045, 8.673], [5.576, 6.373, 9.515], [7.392, 8.418, 3.736], [3.284, 4.665, 3.942], [6.998, 0.262, 5.212], [0.274, 2.737, 6.291], [1.497, 0.172, 3.499], [0.001, 2.458, 9.013], [4.121, 1.93, 2.965], [8.162, 3.395, 4.546], [3.102, 3.709, 6.578], [5.687, 8.229, 6.474], [0.681, 3.161, 3.687], [3.379, 6.429, 1.497], [2.364, 1.204, 5.61], [0.239, 7.344, 7.619], [3.54, 6.458, 6.786], [9.6, 3.267, 1.534], [2.871, 7.804, 4.19], [8.213, 6.885, 1.541], [0.892, 1.238, 1.057], [5.54, 0.481, 8.031], [0.431, 9.682, 9.756], [5.673, 2.989, 5.57], [10.5, 8.806, 4.666], [0.157, 6.281, 2.344], [8.747, 7.399, 9.048], [9.086, 6.373, 4.746], [9.681, 1.046, 4.351], [9.632, 9.645, 1.842], [1.003, 5.612, 5.322], [4.374, 1.081, 0.388], [5.974, 5.759, 3.5], [8.328, 1.298, 10.06], [2.01, 3.983, 1.211], [2.408, 9.037, 6.604], [0.084, 5.39, 10.013], [4.017, 9.033, 10.1], [5.662, 7.576, 1.14], [4.803, 9.742, 2.608], [9.359, 4.845, 7.296], [5.192, 3.819, 1.057], [8.083, 2.155, 7.235], [8.309, 9.089, 6.75], [3.015, 3.777, 9.31], [7.033, 9.614, 10.543]], "Zn": [[0.032, 7.198, 5.69], [4.516, 5.024, 2.418], [3.498, 8.184, 2.453], [6.478, 10.264, 3.475], [1.784, 2.885, 7.932], [6.246, 4.515, 10.337], [8.717, 2.137, 3.035], [1.893, 0.078, 7.123], [3.516, 2.874, 0.29], [0.844, 0.874, 9.844], [4.444, 3.625, 7.929], [1.868, 5.5, 2.713], [5.311, 6.534, 7.596], [6.543, 4.611, 4.876], [2.002, 8.787, 10.356], [1.722, 9.302, 4.665], [6.873, 1.482, 8.891], [3.987, 8.169, 5.654], [1.96, 5.145, 10.233], [6.428, 9.989, 6.893], [9.233, 10.225, 5.401], [4.1, 0.225, 9.26], [3.274, 0.332, 2.344], [7.619, 4.257, 7.79], [5.658, 2.001, 1.751], [2.196, 7.512, 7.817], [8.3, 0.009, 0.806], [9.186, 2.962, 10.233], [5.324, 9.832, 0.698]]}}, "structure_relaxed_by_dft": {"cubic_cell_side_angstrom": 10.677, "positions_angstrom": {"Ga": [[2.752, 5.28, 5.603], [9.897, 6.005, 8.534], [0.596, 10.291, 1.957], [4.177, 7.148, 10.561], [9.86, 1.838, 7.456], [7.238, 2.023, 5.551], [0.718, 2.873, 1.873], [0.751, 1.588, 4.707], [6.636, 7.136, 2.603]], "In": [[3.728, 2.56, 4.834], [9.542, 5.356, 0.985], [7.52, 7.376, 5.711], [7.223, 7.576, 10.349], [9.986, 4.355, 5.222], [9.784, 9.077, 8.274], [9.536, 7.821, 3.015]], "O": [[6.107, 3.401, 8.698], [7.247, 1.029, 2.268], [2.124, 9.317, 1.499], [10.44, 0.089, 7.099], [8.154, 4.681, 10.118], [2.52, 6.938, 9.62], [6.691, 5.602, 6.577], [2.419, 1.054, 8.671], [5.568, 6.354, 9.502], [7.386, 8.405, 3.738], [3.279, 4.641, 3.939], [6.992, 0.251, 5.204], [0.274, 2.737, 6.27], [1.497, 0.181, 3.486], [0.018, 2.472, 8.994], [4.118, 1.93, 2.963], [8.139, 3.394, 4.529], [3.084, 3.689, 6.57], [5.681, 8.214, 6.456], [0.675, 3.169, 3.682], [3.368, 6.403, 1.489], [2.371, 1.18, 5.596], [0.239, 7.337, 7.602], [3.543, 6.443, 6.782], [9.573, 3.272, 1.524], [2.846, 7.77, 4.187], [8.187, 6.866, 1.537], [0.881, 1.232, 1.057], [5.518, 0.49, 8.013], [0.404, 9.663, 9.759], [5.649, 2.979, 5.576], [10.479, 8.799, 4.643], [0.163, 6.289, 2.324], [8.735, 7.387, 9.038], [9.068, 6.357, 4.725], [9.658, 1.049, 4.335], [9.598, 9.616, 1.837], [1.001, 5.605, 5.293], [4.354, 1.064, 0.406], [5.93, 5.765, 3.515], [8.348, 1.284, 10.014], [2.022, 3.975, 1.215], [2.415, 9.026, 6.588], [0.098, 5.368, 9.99], [4.011, 9.019, 10.067], [5.642, 7.59, 1.138], [4.787, 9.718, 2.622], [9.348, 4.822, 7.27], [5.203, 3.801, 1.063], [8.062, 2.149, 7.223], [8.294, 9.063, 6.743], [3.039, 3.782, 9.293], [7.016, 9.602, 10.502]], "Zn": [[0.037, 7.195, 5.673], [4.494, 4.993, 2.414], [3.483, 8.158, 2.452], [6.466, 10.241, 3.475], [1.779, 2.903, 7.935], [6.234, 4.507, 10.316], [8.703, 2.142, 3.007], [1.89, 0.082, 7.122], [3.517, 2.864, 0.286], [0.835, 0.875, 9.83], [4.45, 3.591, 7.893], [1.855, 5.498, 2.742], [5.307, 6.53, 7.591], [6.519, 4.599, 4.868], [1.983, 8.76, 10.328], [1.723, 9.301, 4.663], [6.861, 1.474, 8.882], [3.986, 8.146, 5.636], [1.977, 5.14, 10.232], [6.422, 9.971, 6.894], [9.204, 10.201, 5.378], [4.087, 0.216, 9.243], [3.265, 0.335, 2.319], [7.602, 4.239, 7.771], [5.655, 1.989, 1.755], [2.193, 7.497, 7.795], [8.294, 0.008, 0.787], [9.174, 2.968, 10.201], [5.316, 9.813, 0.708]]}}, "run_times": ["r²SCAN response to a field in our DFT code, 4 runs (96 to 103 atoms): 26 to 32 s each on one H100."]}